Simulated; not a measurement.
{"formula": "Ca2Mo3O8", "space_group": "P-1", "property": "electronic permittivity and Born charges", "method": {"name": "HSE06 perturbation theory, with the ions held, on the structure from r²SCAN+U (U = 2.7 eV on Mo), in its magnetic order", "program": "dft", "known_error": "In our tests of HSE06 on 15 magnetic insulators, beside four in which it gave no value or didn't finish, the electronic permittivity was typically 6% from the measured one, and no crystal's mean error was much over 10%, except in two compounds of Eu, whose values were 20 and 51% too high, but no tested crystal had a moment on a 4d or 5d metal."}, "notes": ["The indices and the reflectance, at normal incidence, hold well below the gap and above the vibrations, and the polarisability is by Clausius and Mossotti's relation. A single permittivity is a mean over directions, and the single index and the reflectance follow from the mean electronic permittivity. The principal indices are listed lowest first, and the birefringence is their spread.", "Tensors have x along a and y in the plane of a and b, and a Born tensor is that of the atom at its site's listed position, with a row for each direction of the field. An element's sites are numbered in the structure's order.", "The structure's stability wasn't tested in HSE06.", "The remaining notes are on the crystal's structure and ground state.", "The gap in r²SCAN+U may be too narrow, but a U on Mo or W can also open a gap in a crystal that is really a metal.", "r²SCAN+U can choose the wrong magnetic order, or give one to a crystal that really has none.", "With a U, an order of the d orbitals can distort a crystal far more than it really does."], "caution": "The crystal's structure or ground state is in some doubt; see the notes after the results.", "structure": {"cell": {"a": 5.213, "b": 6.393, "c": 6.441, "alpha": 119.61, "beta": 107.75, "gamma": 90.31}, "sites": [["Ca", "2i", 0.1584, 0.7231, 0.4442], ["Mo", "1a", 0, 0, 0], ["Mo", "2i", 0.4926, 0.2627, 0.0075], ["O", "2i", 0.0988, 0.1048, 0.7779], ["O", "2i", 0.0991, 0.6765, 0.7897], ["O", "2i", 0.424, 0.0933, 0.2051], ["O", "2i", 0.438, 0.5913, 0.202]], "relaxed_in": "r²SCAN+U (U = 2.7 eV on Mo)", "starting_structure": "a calculated one from the Open Quantum Materials Database"}, "values": {"electronic_permittivity": 4.56, "refractive_index": 2.14, "principal_refractive_indices": [1.835, 2.22, 2.319], "birefringence": 0.484, "reflectance_below_the_gap": 0.131, "electronic_polarisability_Å3_per_formula_unit": 22.6, "electronic_permittivity_tensor": [[4.94, 0.08, -0.01], [0.08, 5.35, 0.17], [-0.01, 0.17, 3.38]], "born_charges_e": [{"site": "Ca", "mean": 2.61, "tensor": [[2.26, -0.03, 0.04], [-0.12, 2.21, 0.14], [-0.04, 0.02, 3.35]]}, {"site": "Mo1", "mean": 4.58, "tensor": [[6.18, -0.29, -2.24], [0.16, 4.95, 0.03], [-0.88, 0.22, 2.61]]}, {"site": "Mo2", "mean": 4.26, "tensor": [[4.66, -0.31, 0.83], [-0.57, 5.82, 0.88], [0.41, 0.39, 2.31]]}, {"site": "O1", "mean": -2.35, "tensor": [[-2.81, -0.55, -0.14], [-0.74, -2.25, 0.37], [-0.23, 0.35, -1.99]]}, {"site": "O2", "mean": -2.39, "tensor": [[-2.98, 0.83, 0.18], [0.87, -2.32, -0.69], [-0.1, -0.53, -1.85]]}, {"site": "O3", "mean": -2.27, "tensor": [[-2.62, 0.14, -0.35], [0.14, -2.65, -0.13], [-0.26, -0.1, -1.55]]}, {"site": "O4", "mean": -2.15, "tensor": [[-1.6, 0.06, 0.56], [0.35, -3.28, -0.58], [0.65, -0.23, -1.57]]}]}, "ground_state": {"method": "r²SCAN+U", "program": "dft", "energy_above_hull_meV_per_atom": 46, "magnetic_order": "ferrimagnetic", "kind_of_order_is_decided_in_this_method": false}, "notes_on_the_results": {"notes": ["The remaining notes are on the crystal's structure and ground state.", "The crystal's relaxation began in space group Cm with 13 atoms in the primitive cell, and didn't keep that symmetry.", "Learned potentials relaxed some other structures of this formula and put them higher, and DFT didn't calculate them, so one may still be lower.", "The magnetic order is undecided, since the lowest states are too close to rank with confidence.", "A U works against bonds between atoms of Mo or W, and favours moments in their place. In this crystal, atoms of Mo or W have moments, and their polyhedra share edges or faces. Not all such neighbours really bond. But if these do, their moments, their couplings and the gap may be false, and a form with shorter bonds may be more stable. An oxide may also seem much more stable than it is: of 36 with such moments, the U lowered the energy above the hull in 28, and by over 100 meV per atom in 11."]}, "run_times": {"this_property": ["HSE06 single point (13 atoms, 36 k-points, spin-polarised): 3.1 min on 16 vCPUs (AMD EPYC).", "HSE06 DFPT permittivity and Born charges with their ground state (13 atoms, 36 k-points, further k-points of its own for the field's response, spin-polarised): 4.1 min on 32 vCPUs (AMD EPYC).", "Together these used 3.0 vCPU-hours."]}}